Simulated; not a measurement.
{"formula": "AgBSe2", "space_group": "C2/m", "property": "spin–orbit splittings at the band edges", "method": {"name": "r²SCAN with spin–orbit coupling", "program": "dft", "known_error": "In our tests on 11 semiconductors with no atom heavier than tellurium, r²SCAN's split-off energies were typically 5% under the measured ones (in Carrier and Wei, arXiv:cond-mat/0403409), while its gaps are usually too narrow, and its spin splittings have had only one test against measurement (Sakano et al., arXiv:1205.3005)."}, "notes": ["The bands, and so the gap, were made self-consistent with spin–orbit coupling, with no atom moved.", "The crystal has an inversion, which with time reversal keeps every level twofold, so no band's spins are split.", "Coordinates of k are in the reciprocal axes of the conventional cell.", "The remaining notes are on the crystal's structure and ground state.", "r²SCAN+rVV10 puts Cu's and Ag's filled d levels too high, so such a compound's gap is typically 0.6 to 1.1 eV too narrow, and can close."], "caution": "The crystal's structure or ground state is in some doubt; see the notes after the results.", "structure": {"cell": {"a": 11.867, "b": 8.044, "c": 4.133, "beta": 102.74}, "sites": [["Ag", "4e", 0.25, 0.25, 0], ["B", "4i", 0.0965, 0, 0.4394], ["Se", "4h", 0, 0.1937, 0.5], ["Se", "4i", 0.2532, 0, 0.3834]], "relaxed_in": "r²SCAN+rVV10", "starting_structure": "a calculated one from the Alexandria database"}, "values": {"r²SCAN_gap_without_the_coupling_eV": 1.08, "r²SCAN_gap_with_the_coupling_eV": 1.08, "valence_top_at": "zone-boundary point k = (1, 0, −0.5)", "conduction_bottom_at": "Γ", "valence_spin_splitting_meV": 0, "valence_spin_splitting_coefficient_α_eV_Å": 0, "conduction_spin_splitting_meV": 0, "conduction_spin_splitting_coefficient_α_eV_Å": 0}, "ground_state": {"method": "r²SCAN+rVV10", "program": "dft", "energy_above_hull_meV_per_atom": 124, "magnetic_order": "none"}, "notes_on_the_results": {"notes": ["Without the coupling, neither edge is a threefold level that lies clear of the other bands, so no split-off energy is given.", "The remaining notes are on the crystal's structure and ground state.", "The crystal's relaxation began in space group P1 with 8 atoms in the primitive cell, and ended within 0.03 Å of the higher symmetry of space group C2/m.", "Another structure of this formula, one built by analogy with a form of CuBSe₂, in space group I-42d, lies 78 meV per atom below the crystal."]}, "run_times": {"this_property": ["r²SCAN single point (8 atoms, 54 k-points): 14 s on 4 vCPUs (AMD EPYC).", "r²SCAN single point (8 atoms, 225 k-points): 13 s on 16 vCPUs (AMD EPYC).", "r²SCAN single point with band energies (8 atoms, 54 k-points, bands at 179 k-points): 21 s on 16 vCPUs (AMD EPYC).", "r²SCAN single point with band energies (8 atoms, 54 k-points, bands at 14 k-points): 17 s on 4 vCPUs (AMD EPYC).", "r²SCAN+SOC single point with band energies (8 atoms, 54 k-points, with a search for the band edges over many further k-points): 18 s on 16 vCPUs (AMD EPYC).", "Together these used 16 vCPU-minutes."]}}